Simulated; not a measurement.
{"series": "On amorphous AlF₃, one Al atom takes one H after another", "what_changes": "their number", "about": "These values are gathered from the members' own records, and the series may have further members that aren't given here. A pair of members is compared in the methods that have both. The methods disagree on it if two put it in opposite orders, each by more than any stated margin, and it's otherwise too close to tell if one is within that margin. Signs are counted likewise. A percentage is null where the mean size is within the margin. Agreement between methods doesn't show that they're right.", "quantities": [{"quantity": "the energy to take up the last ligand from its acid, in eV", "methods_and_checks": ["A model of a step in thermal atomic layer etching. Materials and reagents are varied systematically, so this pair needn't be a known or workable etch. Each value is the energy of its equation's right side less the left, so a large positive one is a very unfavourable step. What isn't in square brackets is a gas. Each gas is the one written molecule, though some would condense or form dimers, as those of Al and Ga do strongly. Plane-wave PAW DFT, with no zero-point terms. Learned potentials proposed the structures, r²SCAN+rVV10 converged them, and any other method is a single point on those. RPBE has no dispersion term, so can put a state that dispersion binds, as it does a large adsorbed molecule, far too high. This sort missed our check against the temperatures at which chlorosilanes and TiCl₄ begin to etch fluoride powders, which tests only an order. Over 17 cases, the energy of an atom's whole removal from one flat face in r²SCAN+rVV10 put 28 of 38 like pairs (74%) in the measured order, where the mark was 75% and chance gives 50%. Those cases rest on seven slabs, and no other ligand or sort of surface was tested. With two or more ligands on the atom, one search alone can miss a far lower form. "], "members": [{"member": "1", "note": "[surface] + H₂ → [Al with 1 H] + HF. Its own record lists a doubt.", "r²SCAN+rVV10": 1.81, "HSE06-D3(BJ)": 1.61, "rev-vdW-DF2": 1.66, "RPBE": 1.54, "ωB97M-V": 1.69}, {"member": "2", "note": "[Al with 1 H] + H₂ → [Al with 2 H] + HF. Its own record lists a doubt.", "r²SCAN+rVV10": 2.29, "HSE06-D3(BJ)": 2.02, "rev-vdW-DF2": 2.08, "RPBE": 1.8, "ωB97M-V": 2.2}, {"member": "3", "note": "[Al with 2 H] + H₂ → [Al with 3 H] + HF. Its own record lists a doubt.", "r²SCAN+rVV10": 2.35, "HSE06-D3(BJ)": 2.09, "rev-vdW-DF2": 2.14, "RPBE": 1.87, "ωB97M-V": 2.26}], "agreement": {"margin": 0.03, "all methods but RPBE": {"on_each_member's_sign": {"agree": 3, "disagree": 0}, "on_each_pair's_order": {"agree": 3, "disagree": 0}}, "all methods": {"on_each_member's_sign": {"agree": 3, "disagree": 0}, "on_each_pair's_order": {"agree": 3, "disagree": 0}}, "HSE06-D3(BJ) against r²SCAN+rVV10": {"on_each_member's_sign": {"agree": 3, "disagree": 0}, "on_each_pair's_order": {"agree": 3, "disagree": 0}, "mean_difference": -0.243, "mean_absolute_difference_as_percent_of_the_mean_size": 11.3, "mean_absolute_difference_in_changes_between_members_as_percent_of_their_mean_size": 13.0}, "rev-vdW-DF2 against r²SCAN+rVV10": {"on_each_member's_sign": {"agree": 3, "disagree": 0}, "on_each_pair's_order": {"agree": 3, "disagree": 0}, "mean_difference": -0.19, "mean_absolute_difference_as_percent_of_the_mean_size": 8.8, "mean_absolute_difference_in_changes_between_members_as_percent_of_their_mean_size": 11.1}, "ωB97M-V against r²SCAN+rVV10": {"on_each_member's_sign": {"agree": 3, "disagree": 0}, "on_each_pair's_order": {"agree": 3, "disagree": 0}, "mean_difference": -0.1, "mean_absolute_difference_as_percent_of_the_mean_size": 4.7, "mean_absolute_difference_in_changes_between_members_as_percent_of_their_mean_size": 5.6}, "RPBE against r²SCAN+rVV10": {"on_each_member's_sign": {"agree": 3, "disagree": 0}, "on_each_pair's_order": {"agree": 3, "disagree": 0}, "mean_difference": -0.413, "mean_absolute_difference_as_percent_of_the_mean_size": 19.2, "mean_absolute_difference_in_changes_between_members_as_percent_of_their_mean_size": 40.7}}}, {"quantity": "the energy for the atom to leave with its ligands, in eV", "methods_and_checks": ["A model of a step in thermal atomic layer etching. Materials and reagents are varied systematically, so this pair needn't be a known or workable etch. Each value is the energy of its equation's right side less the left, so a large positive one is a very unfavourable step. What isn't in square brackets is a gas. Each gas is the one written molecule, though some would condense or form dimers, as those of Al and Ga do strongly. Plane-wave PAW DFT, with no zero-point terms. Learned potentials proposed the structures, r²SCAN+rVV10 converged them, and any other method is a single point on those. RPBE has no dispersion term, so can put a state that dispersion binds, as it does a large adsorbed molecule, far too high. This sort missed our check against the temperatures at which chlorosilanes and TiCl₄ begin to etch fluoride powders, which tests only an order. Over 17 cases, the energy of an atom's whole removal from one flat face in r²SCAN+rVV10 put 28 of 38 like pairs (74%) in the measured order, where the mark was 75% and chance gives 50%. Those cases rest on seven slabs, and no other ligand or sort of surface was tested. With two or more ligands on the atom, one search alone can miss a far lower form. "], "members": [{"member": "1", "note": "[Al with 1 H] → [vacancy] + AlHF₂. Its own record lists a doubt.", "r²SCAN+rVV10": 4.2, "HSE06-D3(BJ)": 3.76, "rev-vdW-DF2": 3.54, "RPBE": 2.32, "ωB97M-V": 4.02}, {"member": "2", "note": "[Al with 2 H] → [vacancy] + AlH₂F. Its own record lists a doubt.", "r²SCAN+rVV10": 3.76, "HSE06-D3(BJ)": 3.41, "rev-vdW-DF2": 3.23, "RPBE": 2.18, "ωB97M-V": 3.57}, {"member": "3", "note": "[Al with 3 H] → [vacancy] + AlH₃. Its own record lists a doubt.", "r²SCAN+rVV10": 3.28, "HSE06-D3(BJ)": 3.03, "rev-vdW-DF2": 2.9, "RPBE": 2.02, "ωB97M-V": 3.1}], "agreement": {"margin": 0.03, "all methods but RPBE": {"on_each_member's_sign": {"agree": 3, "disagree": 0}, "on_each_pair's_order": {"agree": 3, "disagree": 0}}, "all methods": {"on_each_member's_sign": {"agree": 3, "disagree": 0}, "on_each_pair's_order": {"agree": 3, "disagree": 0}}, "HSE06-D3(BJ) against r²SCAN+rVV10": {"on_each_member's_sign": {"agree": 3, "disagree": 0}, "on_each_pair's_order": {"agree": 3, "disagree": 0}, "mean_difference": -0.347, "mean_absolute_difference_as_percent_of_the_mean_size": 9.3, "mean_absolute_difference_in_changes_between_members_as_percent_of_their_mean_size": 20.7}, "rev-vdW-DF2 against r²SCAN+rVV10": {"on_each_member's_sign": {"agree": 3, "disagree": 0}, "on_each_pair's_order": {"agree": 3, "disagree": 0}, "mean_difference": -0.523, "mean_absolute_difference_as_percent_of_the_mean_size": 14.0, "mean_absolute_difference_in_changes_between_members_as_percent_of_their_mean_size": 30.4}, "ωB97M-V against r²SCAN+rVV10": {"on_each_member's_sign": {"agree": 3, "disagree": 0}, "on_each_pair's_order": {"agree": 3, "disagree": 0}, "mean_difference": -0.183, "mean_absolute_difference_as_percent_of_the_mean_size": 4.9, "mean_absolute_difference_in_changes_between_members_as_percent_of_their_mean_size": 1.1}, "RPBE against r²SCAN+rVV10": {"on_each_member's_sign": {"agree": 3, "disagree": 0}, "on_each_pair's_order": {"agree": 3, "disagree": 0}, "mean_difference": -1.57, "mean_absolute_difference_as_percent_of_the_mean_size": 42.0, "mean_absolute_difference_in_changes_between_members_as_percent_of_their_mean_size": 67.4}}}, {"quantity": "the energy of the whole removal from this site, in eV", "methods_and_checks": ["A model of a step in thermal atomic layer etching. Materials and reagents are varied systematically, so this pair needn't be a known or workable etch. Each value is the energy of its equation's right side less the left, so a large positive one is a very unfavourable step. What isn't in square brackets is a gas. Each gas is the one written molecule, though some would condense or form dimers, as those of Al and Ga do strongly. Plane-wave PAW DFT, with no zero-point terms. Learned potentials proposed the structures, r²SCAN+rVV10 converged them, and any other method is a single point on those. RPBE has no dispersion term, so can put a state that dispersion binds, as it does a large adsorbed molecule, far too high. This sort missed our check against the temperatures at which chlorosilanes and TiCl₄ begin to etch fluoride powders, which tests only an order. Over 17 cases, the energy of an atom's whole removal from one flat face in r²SCAN+rVV10 put 28 of 38 like pairs (74%) in the measured order, where the mark was 75% and chance gives 50%. Those cases rest on seven slabs, and no other ligand or sort of surface was tested. With two or more ligands on the atom, one search alone can miss a far lower form. "], "members": [{"member": "1", "note": "[surface] + H₂ → [vacancy] + AlHF₂ + HF. Its own record lists a doubt.", "r²SCAN+rVV10": 6.01, "HSE06-D3(BJ)": 5.37, "rev-vdW-DF2": 5.2, "RPBE": 3.86, "ωB97M-V": 5.71}, {"member": "2", "note": "[surface] + 2 H₂ → [vacancy] + AlH₂F + 2 HF. Its own record lists a doubt.", "r²SCAN+rVV10": 7.86, "HSE06-D3(BJ)": 7.04, "rev-vdW-DF2": 6.97, "RPBE": 5.52, "ωB97M-V": 7.46}, {"member": "3", "note": "[surface] + 3 H₂ → [vacancy] + AlH₃ + 3 HF. Its own record lists a doubt.", "r²SCAN+rVV10": 9.74, "HSE06-D3(BJ)": 8.75, "rev-vdW-DF2": 8.79, "RPBE": 7.23, "ωB97M-V": 9.25}], "agreement": {"margin": 0.03, "all methods but RPBE": {"on_each_member's_sign": {"agree": 3, "disagree": 0}, "on_each_pair's_order": {"agree": 3, "disagree": 0}}, "all methods": {"on_each_member's_sign": {"agree": 3, "disagree": 0}, "on_each_pair's_order": {"agree": 3, "disagree": 0}}, "HSE06-D3(BJ) against r²SCAN+rVV10": {"on_each_member's_sign": {"agree": 3, "disagree": 0}, "on_each_pair's_order": {"agree": 3, "disagree": 0}, "mean_difference": -0.817, "mean_absolute_difference_as_percent_of_the_mean_size": 10.4, "mean_absolute_difference_in_changes_between_members_as_percent_of_their_mean_size": 9.4}, "rev-vdW-DF2 against r²SCAN+rVV10": {"on_each_member's_sign": {"agree": 3, "disagree": 0}, "on_each_pair's_order": {"agree": 3, "disagree": 0}, "mean_difference": -0.883, "mean_absolute_difference_as_percent_of_the_mean_size": 11.2, "mean_absolute_difference_in_changes_between_members_as_percent_of_their_mean_size": 3.8}, "ωB97M-V against r²SCAN+rVV10": {"on_each_member's_sign": {"agree": 3, "disagree": 0}, "on_each_pair's_order": {"agree": 3, "disagree": 0}, "mean_difference": -0.397, "mean_absolute_difference_as_percent_of_the_mean_size": 5.0, "mean_absolute_difference_in_changes_between_members_as_percent_of_their_mean_size": 5.1}, "RPBE against r²SCAN+rVV10": {"on_each_member's_sign": {"agree": 3, "disagree": 0}, "on_each_pair's_order": {"agree": 3, "disagree": 0}, "mean_difference": -2.33, "mean_absolute_difference_as_percent_of_the_mean_size": 29.6, "mean_absolute_difference_in_changes_between_members_as_percent_of_their_mean_size": 9.7}}}, {"quantity": "the energy to take up the last ligand from another reagent, in eV", "methods_and_checks": ["A model of a step in thermal atomic layer etching. Materials and reagents are varied systematically, so this pair needn't be a known or workable etch. Each value is the energy of its equation's right side less the left, so a large positive one is a very unfavourable step. What isn't in square brackets is a gas. Each gas is the one written molecule, though some would condense or form dimers, as those of Al and Ga do strongly. Plane-wave PAW DFT, with no zero-point terms. Learned potentials proposed the structures, r²SCAN+rVV10 converged them, and any other method is a single point on those. RPBE has no dispersion term, so can put a state that dispersion binds, as it does a large adsorbed molecule, far too high. This sort missed our check against the temperatures at which chlorosilanes and TiCl₄ begin to etch fluoride powders, which tests only an order. Over 17 cases, the energy of an atom's whole removal from one flat face in r²SCAN+rVV10 put 28 of 38 like pairs (74%) in the measured order, where the mark was 75% and chance gives 50%. Those cases rest on seven slabs, and no other ligand or sort of surface was tested. With two or more ligands on the atom, one search alone can miss a far lower form. "], "members": [{"member": "1", "note": "[surface] + SiH₄ → [Al with 1 H] + SiH₃F. Its own record lists a doubt.", "r²SCAN+rVV10": 0.65, "HSE06-D3(BJ)": 0.61, "rev-vdW-DF2": 0.56, "RPBE": 0.57, "ωB97M-V": 0.58}, {"member": "2", "note": "[Al with 1 H] + SiH₄ → [Al with 2 H] + SiH₃F. Its own record lists a doubt.", "r²SCAN+rVV10": 1.13, "HSE06-D3(BJ)": 1.02, "rev-vdW-DF2": 0.98, "RPBE": 0.82, "ωB97M-V": 1.1}, {"member": "3", "note": "[Al with 2 H] + SiH₄ → [Al with 3 H] + SiH₃F. Its own record lists a doubt.", "r²SCAN+rVV10": 1.2, "HSE06-D3(BJ)": 1.09, "rev-vdW-DF2": 1.04, "RPBE": 0.9, "ωB97M-V": 1.16}], "agreement": {"margin": 0.03, "all methods but RPBE": {"on_each_member's_sign": {"agree": 3, "disagree": 0}, "on_each_pair's_order": {"agree": 3, "disagree": 0}}, "all methods": {"on_each_member's_sign": {"agree": 3, "disagree": 0}, "on_each_pair's_order": {"agree": 3, "disagree": 0}}, "HSE06-D3(BJ) against r²SCAN+rVV10": {"on_each_member's_sign": {"agree": 3, "disagree": 0}, "on_each_pair's_order": {"agree": 3, "disagree": 0}, "mean_difference": -0.0867, "mean_absolute_difference_as_percent_of_the_mean_size": 8.7, "mean_absolute_difference_in_changes_between_members_as_percent_of_their_mean_size": 12.7}, "rev-vdW-DF2 against r²SCAN+rVV10": {"on_each_member's_sign": {"agree": 3, "disagree": 0}, "on_each_pair's_order": {"agree": 3, "disagree": 0}, "mean_difference": -0.133, "mean_absolute_difference_as_percent_of_the_mean_size": 13.4, "mean_absolute_difference_in_changes_between_members_as_percent_of_their_mean_size": 12.7}, "ωB97M-V against r²SCAN+rVV10": {"on_each_member's_sign": {"agree": 3, "disagree": 0}, "on_each_pair's_order": {"agree": 3, "disagree": 0}, "mean_difference": -0.0467, "mean_absolute_difference_as_percent_of_the_mean_size": 4.7, "mean_absolute_difference_in_changes_between_members_as_percent_of_their_mean_size": 7.3}, "RPBE against r²SCAN+rVV10": {"on_each_member's_sign": {"agree": 3, "disagree": 0}, "on_each_pair's_order": {"agree": 3, "disagree": 0}, "mean_difference": -0.23, "mean_absolute_difference_as_percent_of_the_mean_size": 23.2, "mean_absolute_difference_in_changes_between_members_as_percent_of_their_mean_size": 41.8}}}, {"quantity": "the energy of the whole removal from this site by that reagent, in eV", "methods_and_checks": ["A model of a step in thermal atomic layer etching. Materials and reagents are varied systematically, so this pair needn't be a known or workable etch. Each value is the energy of its equation's right side less the left, so a large positive one is a very unfavourable step. What isn't in square brackets is a gas. Each gas is the one written molecule, though some would condense or form dimers, as those of Al and Ga do strongly. Plane-wave PAW DFT, with no zero-point terms. Learned potentials proposed the structures, r²SCAN+rVV10 converged them, and any other method is a single point on those. RPBE has no dispersion term, so can put a state that dispersion binds, as it does a large adsorbed molecule, far too high. This sort missed our check against the temperatures at which chlorosilanes and TiCl₄ begin to etch fluoride powders, which tests only an order. Over 17 cases, the energy of an atom's whole removal from one flat face in r²SCAN+rVV10 put 28 of 38 like pairs (74%) in the measured order, where the mark was 75% and chance gives 50%. Those cases rest on seven slabs, and no other ligand or sort of surface was tested. With two or more ligands on the atom, one search alone can miss a far lower form. "], "members": [{"member": "1", "note": "[surface] + SiH₄ → [vacancy] + AlHF₂ + SiH₃F. Its own record lists a doubt.", "r²SCAN+rVV10": 4.86, "HSE06-D3(BJ)": 4.37, "rev-vdW-DF2": 4.1, "RPBE": 2.88, "ωB97M-V": 4.61}, {"member": "2", "note": "[surface] + 2 SiH₄ → [vacancy] + AlH₂F + 2 SiH₃F. Its own record lists a doubt.", "r²SCAN+rVV10": 5.54, "HSE06-D3(BJ)": 5.04, "rev-vdW-DF2": 4.77, "RPBE": 3.57, "ωB97M-V": 5.25}, {"member": "3", "note": "[surface] + 3 SiH₄ → [vacancy] + AlH₃ + 3 SiH₃F. Its own record lists a doubt.", "r²SCAN+rVV10": 6.26, "HSE06-D3(BJ)": 5.75, "rev-vdW-DF2": 5.49, "RPBE": 4.31, "ωB97M-V": 5.94}], "agreement": {"margin": 0.03, "all methods but RPBE": {"on_each_member's_sign": {"agree": 3, "disagree": 0}, "on_each_pair's_order": {"agree": 3, "disagree": 0}}, "all methods": {"on_each_member's_sign": {"agree": 3, "disagree": 0}, "on_each_pair's_order": {"agree": 3, "disagree": 0}}, "HSE06-D3(BJ) against r²SCAN+rVV10": {"on_each_member's_sign": {"agree": 3, "disagree": 0}, "on_each_pair's_order": {"agree": 3, "disagree": 0}, "mean_difference": -0.5, "mean_absolute_difference_as_percent_of_the_mean_size": 9.0, "mean_absolute_difference_in_changes_between_members_as_percent_of_their_mean_size": 1.4}, "rev-vdW-DF2 against r²SCAN+rVV10": {"on_each_member's_sign": {"agree": 3, "disagree": 0}, "on_each_pair's_order": {"agree": 3, "disagree": 0}, "mean_difference": -0.767, "mean_absolute_difference_as_percent_of_the_mean_size": 13.8, "mean_absolute_difference_in_changes_between_members_as_percent_of_their_mean_size": 0.7}, "ωB97M-V against r²SCAN+rVV10": {"on_each_member's_sign": {"agree": 3, "disagree": 0}, "on_each_pair's_order": {"agree": 3, "disagree": 0}, "mean_difference": -0.287, "mean_absolute_difference_as_percent_of_the_mean_size": 5.2, "mean_absolute_difference_in_changes_between_members_as_percent_of_their_mean_size": 5.0}, "RPBE against r²SCAN+rVV10": {"on_each_member's_sign": {"agree": 3, "disagree": 0}, "on_each_pair's_order": {"agree": 3, "disagree": 0}, "mean_difference": -1.97, "mean_absolute_difference_as_percent_of_the_mean_size": 35.4, "mean_absolute_difference_in_changes_between_members_as_percent_of_their_mean_size": 2.1}}}]}